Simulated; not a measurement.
{"formula": "Na2BeB2O5", "space_group": "C2/c", "property": "large polarons", "method": {"name": "r²SCAN, by Fröhlich's model and Feynman's solution of it, from the band masses, the Born charges and the vibrations at Γ", "program": "dft", "known_error": "In our tests on six simple semiconductors and halides, the electrons' coupling lay within 20% of the value that follows from measurements in five (listed by Devreese, arXiv:cond-mat/0004497) and was half of it in CuCl (whose measured phonon we took from memory), and holes, edges of d or f bands and compounds of Pb, Bi or Po weren't tested."}, "notes": ["Masses are in electron masses, at the polar phonons' energy from each band edge, and α is the Fröhlich coupling. The model leaves out short-range forces, which can trap a carrier whatever its α.", "Here k is in the reciprocal vectors of the cell that is given.", "The remaining notes are on the crystal's structure and ground state.", "The gap in r²SCAN is typically 20 to 30% too narrow, by our tests."], "caution": "Some of these results are doubtful; see the notes after them.", "structure": {"cell": {"a": 5.782, "b": 8.143, "c": 8.868, "beta": 100.28}, "sites": [["Na", "8f", 0.0148, 0.1948, 0.0749], ["Be", "4e", 0, 0.7904, 0.25], ["B", "8f", 0.1652, 0.4928, 0.6768], ["O", "4e", 0, 0.4267, 0.25], ["O", "8f", 0.1559, 0.3277, 0.6588], ["O", "8f", 0.1697, 0.0888, 0.8722]], "relaxed_in": "r²SCAN", "starting_structure": "a measured one from the Crystallography Open Database"}, "values": {"electron_frohlich_coupling": 2.58, "electron_polaron_binding_meV": 193, "electron_polaron_mass_m_e": 0.95, "hole_frohlich_coupling": null, "hole_polaron_binding_meV": null, "hole_polaron_mass_m_e": null, "mean_longitudinal_polar_phonon_meV": 71}, "ground_state": {"method": "r²SCAN", "program": "dft", "energy_above_hull_meV_per_atom": 0, "magnetic_order": "none"}, "notes_on_the_results": {"notes": ["ε∞ is 2.40 and ε₀ is 5.51, and 1/ε∞ − 1/ε₀, as a mean over directions, is 0.234. The longitudinal polar modes that screen most lie between 28 and 182 meV. One mean stands for them only roughly.", "Electrons, at Γ: the conductivity mass is 0.56, and α uses ⟨√m⟩² = 0.56. Summed over the polar modes, α is 2.58, and with a mean phonon of 72 meV the length √(ħ/2mω) is 9.7 Å. The polaron is bound by 193 meV, and its mass is 0.95.", "Holes, at a point near k = (0.16, 0, 0.43): the conductivity mass is 9.1, and α uses ⟨√m⟩² = 11. Summed over the polar modes, α is 11.22, and with a mean phonon of 72 meV the length √(ħ/2mω) is 2.2 Å. The polaron is bound by 1160 meV, and its mass is 3300. With the band's anisotropy, the coupling is taken to add to the polaron's mass as α = 12.62 would in a round band. By direction and band, the masses run from about 4.1 to 15 or more, so one mass stands for them only roughly. The polaron's binding and mass are unsure, since so strongly coupled a carrier may well trap itself and hop, which a large polaron's model doesn't describe. None of these numbers for the holes counts as a value, since in r²SCAN another valley at a point near k = (0, 0.31, 0), or a flat stretch of the band, lies within 0.05 eV of their edge, and the model leaves that out."]}, "run_times": {"this_property": ["r²SCAN DFPT Γ-point phonons, permittivity and Born charges with their ground state (20 atoms, 42 k-points, further k-points of its own for the field's response): 41 s on 16 vCPUs (Intel Xeon).", "r²SCAN single point with band energies, 2 runs (20 atoms, 42 k-points): 9 s (bands at 105 k-points) and 13 s (bands at 197 k-points) on 16 vCPUs (Intel Xeon).", "r²SCAN single point with band energies, 4 runs (20 atoms, 42 k-points): from 9 s (bands at 8 k-points) to 18 s (bands at 15 k-points) on 4 vCPUs (Intel Xeon), summing to 52 s.", "Together these used 20 vCPU-minutes."]}}